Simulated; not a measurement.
{"formula": "AsTeSe3", "space_group": "P2_1/m", "property": "phonon spectrum", "method": {"name": "harmonic phonons by finite displacements in r²SCAN+rVV10", "program": "Our DFT code for the forces and phonopy 4.13 for the interpolation, with our own scripts for the force constants and sums", "known_error": "In our tests of r²SCAN, 11 of 136 crystals with a measured structure had an imaginary mode, and in 7 crystals whose lowest mode was at 20i to 73i cm⁻¹, VASP's lay within 9 cm⁻¹ of it."}, "notes": ["The force constants are from frozen waves at 8 distinct wavevectors, on a superlattice that is at least 7 Å across. The softest waves were calculated again with more k-points.", "The electrons are smeared by 0.15 eV, which weakens any anomaly that comes from the Fermi surface.", "The zone's boundary is listed only where a wave doubles the cell.", "In a metal an imaginary mode can depend on the functional: in our test on a compound without moments, one of about 70i cm⁻¹ in r²SCAN was a real 75 in PBEsol.", "The k-points can move a metal's low modes far: in our tests a denser mesh raised one by half in one metal, and made a large imaginary one real in another.", "The dispersion's lines are in the reciprocal axes of the conventional cell, and run from Γ up to the wave that doubles the primitive cell. A point with * is interpolated, which is least sure for the lowest branches, and can make a real mode imaginary. On a superlattice under 10 Å across, a low mode with * can be off by half or more, as one was in our test of HfVGe.", "A negative frequency is an imaginary one.", "Wavevectors q are in the reciprocal axes of the conventional cell.", "The values leave out spin–orbit coupling."], "caution": "Some of these results are doubtful; see the notes after them.", "values": {"has_imaginary_modes": true, "most_imaginary_frequency_cm-1": -28, "most_imaginary_at": "q = (1/2, 0, 0)", "highest_frequency_cm-1": 243, "optical_frequencies_at_gamma_cm-1": [37, 40, 40, 42, 54, 59, 61, 64, 74, 97, 100, 101, 109, 120, 120, 130, 134, 139, 139, 143, 153, 158, 158, 209, 212, 237, 238], "frequencies_at_zone_boundary_cm-1": {"q = (1/2, 0, 0)": [-28, 26, 29, 38, 45, 45, 50, 59, 62, 64, 69, 76, 89, 94, 96, 103, 118, 120, 137, 141, 142, 145, 148, 154, 162, 164, 207, 209, 237, 239], "q = (1/2, 0, 1/2)": [-27, 26, 30, 40, 41, 49, 56, 58, 58, 59, 75, 77, 84, 94, 96, 104, 116, 120, 138, 138, 144, 145, 153, 156, 159, 164, 205, 210, 234, 243], "q = (0, 0, 1/2)": [11, 22, 34, 37, 39, 43, 48, 56, 59, 60, 63, 65, 96, 97, 97, 110, 117, 121, 126, 136, 138, 139, 143, 154, 157, 161, 210, 212, 236, 242], "q = (0, 1/2, 0)": [25, 25, 45, 45, 52, 52, 71, 71, 86, 86, 96, 96, 104, 104, 116, 116, 123, 123, 137, 137, 145, 145, 155, 155, 166, 166, 181, 181, 197, 197], "q = (0, 1/2, 1/2)": [28, 28, 42, 42, 56, 56, 70, 70, 88, 88, 94, 94, 104, 104, 117, 117, 120, 120, 136, 136, 146, 146, 155, 155, 166, 166, 182, 182, 198, 198], "q = (1/2, 1/2, 1/2)": [32, 32, 54, 54, 57, 57, 76, 76, 86, 86, 95, 95, 100, 100, 112, 112, 123, 123, 130, 130, 140, 140, 155, 155, 163, 163, 184, 184, 203, 203], "q = (1/2, 1/2, 0)": [33, 33, 57, 57, 59, 59, 77, 77, 83, 83, 95, 95, 101, 101, 110, 110, 123, 123, 129, 129, 142, 142, 155, 155, 163, 163, 185, 185, 201, 201]}, "dispersion_cm-1": {"(ζ, 0, 0)": {"ζ = 0": [0, 0, 0, 37, 40, 40, 42, 54, 59, 61, 64, 74, 97, 100, 101, 109, 120, 120, 130, 134, 139, 139, 143, 153, 157, 158, 209, 213, 237, 238], "ζ = 1/4*": [-15, 17, 18, 36, 37, 49, 53, 54, 61, 62, 62, 74, 93, 99, 102, 103, 116, 119, 133, 140, 142, 143, 149, 150, 158, 160, 209, 210, 237, 239], "ζ = 1/2": [-28, 26, 29, 38, 45, 45, 50, 59, 62, 64, 69, 76, 89, 94, 96, 103, 118, 120, 137, 141, 142, 145, 148, 154, 162, 164, 207, 209, 237, 239]}, "(0, ζ, 0)": {"ζ = 0": [0, 0, 0, 37, 40, 40, 42, 54, 59, 61, 64, 74, 97, 100, 101, 109, 120, 120, 130, 134, 139, 139, 143, 153, 157, 158, 209, 213, 237, 238], "ζ = 1/24*": [-4, 5, 17, 38, 40, 42, 45, 55, 56, 65, 66, 73, 97, 99, 102, 110, 120, 120, 130, 134, 139, 139, 143, 153, 157, 158, 208, 212, 236, 237], "ζ = 1/4*": [17, 23, 23, 42, 45, 53, 60, 65, 88, 89, 94, 96, 99, 100, 118, 122, 126, 130, 131, 132, 137, 138, 144, 149, 167, 170, 188, 190, 209, 209], "ζ = 1/2": [25, 25, 45, 45, 52, 52, 71, 71, 86, 86, 96, 96, 104, 104, 116, 116, 123, 123, 137, 137, 145, 145, 155, 155, 166, 166, 181, 181, 197, 197]}, "(0, 0, ζ)": {"ζ = 0": [0, 0, 0, 37, 40, 40, 42, 54, 59, 61, 64, 74, 97, 100, 101, 109, 120, 120, 130, 134, 139, 139, 143, 153, 157, 158, 209, 213, 237, 238], "ζ = 1/4*": [7, 15, 22, 38, 40, 40, 46, 55, 60, 61, 63, 70, 96, 99, 99, 109, 118, 121, 128, 135, 138, 139, 143, 153, 157, 159, 210, 212, 237, 240], "ζ = 1/2": [11, 22, 34, 37, 39, 43, 48, 56, 59, 60, 63, 65, 96, 97, 97, 110, 117, 121, 126, 136, 138, 139, 143, 154, 157, 161, 210, 212, 236, 242]}}, "density_of_states": {"bin_width_cm-1": 20, "percent_of_modes": [2, 7, 12, 11, 12, 10, 16, 12, 5, 7, 4, 2, 0], "percent_imaginary": 0.9}, "mean_frequency_cm-1": null, "zero_point_energy_meV_per_atom": null, "vibrational_entropy_J_per_K_mol_atoms": null, "isochoric_heat_capacity_J_per_K_mol_atoms": null}, "structure": {"cell": {"a": 7.44, "b": 3.771, "c": 9.359, "beta": 90.07}, "sites": [["As", "2e", 0.0548, 0.25, 0.1927], ["Te", "2e", 0.4418, 0.25, 0.8095], ["Se", "2e", 0.0387, 0.25, 0.648], ["Se", "2e", 0.3959, 0.25, 0.3438], ["Se", "2e", 0.7775, 0.25, 0.0265]], "relaxed_in": "r²SCAN+rVV10", "starting_structure": "a calculated one from the Alexandria database"}, "ground_state": {"method": "r²SCAN+rVV10", "program": "our DFT code", "energy_above_hull_meV_per_atom": 87, "magnetic_order": "none"}, "notes_on_the_results": {"notes": ["There are imaginary modes at 2 of the 8 wavevectors that were calculated. The lowest calculated mode is 28i cm⁻¹ at q = (1/2, 0, 0). It has 85% of its kinetic energy on Se and 14% on As. Se moves furthest. So the crystal, as calculated, would distort at 0 K, unless zero-point motion prevents it. Heat can make such a structure stable, which harmonic phonons can't show.", "The sums over the modes don't count as values, since they need every mode to be real. With every imaginary mode, which is 0.9% of all, taken as a real one of the same size, the sums over the zone give a mean frequency of 112 cm⁻¹, a zero-point energy of 20.8 meV per atom, and at 298 K an entropy of 44.8 and a heat capacity of 24.2 J/(K·mol of atoms)."]}, "run_times": {"this_property": ["Our DFT code, r²SCAN+rVV10 single point, 114 runs: from 13 s (10 atoms, 256 k-points) to 2.1 min (20 atoms, 256 k-points) on 16 vCPUs, summing to 1.8 h.", "phonopy, phonon spectrum and thermal properties from given force constants (10 atoms): 1 s on 4 vCPUs (AMD EPYC).", "phonopy, phonon density of states from given force constants (10 atoms): 1 s on 4 vCPUs (AMD EPYC).", "phonopy, phonon dispersion from given force constants (10 atoms): 2 s on 4 vCPUs (AMD EPYC).", "Together these used 29 vCPU-hours."]}}